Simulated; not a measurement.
{"formula": "SrSc2O4", "space_group": "Pnma", "property": "surface energy and band edges", "of": {"face": "(1 0 1)", "terminations": ["half a plane of O, with Sc at 1.38 Å beneath it as cut", "O, with ScO at 0.36 Å, half a plane of O at 0.75 Å and SrO at 1.07 Å beneath it as cut"]}, "method": {"name": "r²SCAN on a slab, with HSE06 for the band edges that are marked so", "program": "our DFT code", "known_error": "In our tests on ten faces, ionisation energies were on average 0.4 eV off in HSE06 and 0.8 in r²SCAN, and up to 1.1 and 1.7 too low (MgO), and seven faces' affinities 0.3 and 0.4 eV off on average, and up to 0.9 and 1.2; the surface energy is untested."}, "notes": ["The band edges are the crystal's own, and leave out the face's states in the gap, which either side may hold.", "The cut isn't flat, but goes round some atoms.", "The cut breaks 16.9 Sr–O (2.52 to 2.70 Å) and 8.4 Sc–O (2.15 to 2.16 Å) bonds per nm², for the two new faces together.", "The slab's two sides differ, so its energy and stress are their means, and any pair of numbers is in the order of the terminations.", "The slab is bare and stoichiometric. A learned potential (PET-OMat) chose its cut and starting positions, from which r²SCAN relaxed it, with its middle held. A reconstruction may have been missed.", "The remaining notes are on the crystal's structure and ground state.", "The gap in r²SCAN is typically 20 to 30% too narrow, by our tests."], "caution": "Some of these results are doubtful; see the notes after them.", "values": {"mean_surface_energy_J_per_m2": 1.46, "ionisation_energy_eV": [6.21, 6.62], "electron_affinity_eV": [2.19, 2.61], "ionisation_energy_hse06_eV": [6.9, 7.34], "electron_affinity_hse06_eV": [1.75, 2.19], "filled_surface_states_above_valence_top_eV": 0.36, "mean_tensile_surface_stress_averaged_over_directions_N_per_m": -0.3, "outer_atoms_move_out_from_slab_middle_A": [{"O": -0.54}, {"O": -0.27}]}, "structure": {"cell": {"a": 9.696, "b": 3.186, "c": 11.295}, "sites": [["Sr", "4c", 0.2447, 0.25, 0.1537], ["Sc", "4c", 0.0697, 0.25, 0.39], ["Sc", "4c", 0.0787, 0.25, 0.8939], ["O", "4c", 0.0745, 0.25, 0.5737], ["O", "4c", 0.2925, 0.25, 0.8403], ["O", "4c", 0.3835, 0.25, 0.5205], ["O", "4c", 0.4782, 0.25, 0.2834]], "relaxed_in": "r²SCAN", "starting_structure": "a calculated one from the Alexandria database", "slab": {"atoms": 84, "thickness_A": 22.1, "surface_cell": {"a": 3.19, "b": 14.89, "gamma": 90.0}}}, "ground_state": {"method": "r²SCAN", "program": "our DFT code", "energy_above_hull_meV_per_atom": 0, "magnetic_order": "none"}, "notes_on_the_results": {"notes": ["Relaxing moves O atoms by up to 1.1 Å, so the values are of a face that has rearranged, and may no longer end as it was cut.", "The remaining notes are on the crystal's structure and ground state.", "Only estimates put some other structures of this formula higher, so one may still be lower. They rest partly on a stored DFT result in ABINIT's r²SCAN, shifted by a fit to the scale of our DFT code's r²SCAN, and partly on a structure that a learned potential relaxed, and DFT didn't."]}, "run_times": {"this_property": ["The learned potential PET-OMat, first guess at the structure, which DFT may not use (28 atoms): 12 s on 4 vCPUs (AMD EPYC).", "The learned potential PET-OMat, screening and relaxations of candidate slabs, 4 runs: from 2.1 min (at most 128 atoms, 1 face) to 11 min (at most 128 atoms, 13 faces) on 16 vCPUs (AMD EPYC), summing to 20 min.", "Our DFT code, r²SCAN relaxation in a fixed cell, 6 runs (12 k-points, cell with vacuum): from 17 s (28 atoms, 5 steps) to 84 s (84 atoms, 5 steps) on 16 vCPUs (AMD EPYC), summing to 4.8 min.", "Our DFT code, r²SCAN single point, 7 runs: from 19 s (28 atoms, 42 k-points) to 51 s (56 atoms, 8 k-points, cell with vacuum) on 4 vCPUs (AMD EPYC), summing to 3.6 min.", "Our DFT code, r²SCAN single point, 6 runs (cell with vacuum): from 23 s (56 atoms, 14 k-points) to 80 s (84 atoms, 14 k-points) on 16 vCPUs (AMD EPYC), summing to 4.5 min.", "Our DFT code, r²SCAN single point with band energies, 3 runs (bands at 23 k-points, cell with vacuum): from 58 s (56 atoms, 21 k-points) to 2.6 min (84 atoms, 14 k-points) on 16 vCPUs (AMD EPYC), summing to 5.5 min.", "Our DFT code, r²SCAN single point with band energies (28 atoms, 24 k-points, bands at 1 k-point): 14 s on 4 vCPUs (AMD EPYC).", "Our DFT code, HSE06 single point with band energies (28 atoms, 24 k-points, bands at 1 k-point): 21 s on 16 vCPUs (AMD EPYC).", "Our DFT code, HSE06 single point, 3 runs (cell with vacuum): from 45 s (28 atoms, 8 k-points) to 2.2 min (56 atoms, 8 k-points) on 16 vCPUs (AMD EPYC), summing to 4.2 min.", "Together these used 11 vCPU-hours.", "These runs were for 3 cuts of its faces together."]}}